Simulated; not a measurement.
{"material": "amorphous SiO₂/largely crystalline HfO₂ with an oxide layer of 75% Li and 25% Ga", "family": "dipole layers between amorphous silica and largely crystalline hafnia", "design": {"dopant": "Li", "codopant": "Ga", "share": 25}, "added_cations_1e14_per_cm2": {"Ga": 1.81, "Li": 5.44}, "method": "Learned potentials made this structure. NEP89 quenched the two films, and PET-MAD relaxed them, and then, with every mass set to 25 u, melted the middle of the stack at 5000 K, held it at 3200 K for 4.5 ps, cooled it to 1400 K in 9 ps and then to 100 K, and relaxed it. r²SCAN at 500 eV (PAW, Γ point, dipole correction) then relaxed it for up to 12 steps, towards 0.12 eV/Å. Atoms tagged 0 stayed where the potentials put them, and those tagged 2 moved as one body. The undoped stacks' and crystalline oxides' values were calculated beforehand in the DFT code, with the same PAW files. A threshold shift is the vacuum step of a blank, which is the same stack with a layer of HfO₂, less this stack's.", "check_against_measurements": "This method missed its check: for six elements, differences between mean shifts were 0.32 V off, where 0.25 was allowed and predicting no change gives 0.44. That supports a large change's direction, and not its size. The other quantities are unchecked. No measured shift was compared for Ga. No measured shift was compared for Li.", "limits": "There is no silicon channel, gate metal or fixed charge, and the layer was put at the interface by hand. The potentials have no explicit long-range electrostatics. PET-MAD's energies favour large dipoles more than r²SCAN's do, so it probably exaggerates differences between layers. The slab's free faces can set its gap. The melt's height is fixed by an assumed volume for each oxide, which the added thickness mostly repeats.", "note": "This is one small glass. Its step scatters from glass to glass by 0.6 to 1.2 V, depending on the layer, so only the mean of many is a prediction. A state's shares are as the DFT code divides it among the atoms, and another division would give other shares.", "zero_of_the_shifts": "The blank only adds HfO₂ to HfO₂, which should shift nothing, yet its vacuum step lies 0.26 ± 0.05 V from that of the stack with no layer, for an unknown cause. So the zero of these shifts is unsure by about that much, and those from the blank were mostly more negative than the measured ones.", "threshold_shift_of_all_cells_V": {"mean": -0.715, "standard_error": 0.075, "cells": 126, "mean_from_the_stack_with_no_layer": -0.449}, "r2SCAN": {"vacuum_step_hafnia_less_silica_eV": -1.267, "slab_gap_eV": 3.575, "highest_filled_state_shares": {"O": 0.94, "Si": 0.04, "Hf": 0.0, "Li": 0.03, "Ga": 0.0}, "lowest_empty_state_shares": {"O": 0.5, "Si": 0.02, "Hf": 0.37, "Li": 0.04, "Ga": 0.07}, "threshold_shift_V": 0.26, "largest_force_left_eV_per_angstrom": 0.071, "dopants": {"Ga": {"effective_coordination_number": 3.83, "oxygen_bond_angstrom": 1.827, "share_of_its_oxygens_on_Si": 0.5, "share_of_its_oxygens_on_Hf": 0.5}, "Li": {"effective_coordination_number": 2.72, "oxygen_bond_angstrom": 1.968, "share_of_its_oxygens_on_Si": 0.67, "share_of_its_oxygens_on_Hf": 0.53}}, "Si_O_Si_bridges": 42, "oxygens_on_one_Si": 12, "O_O_bonds": 0}, "structure_from_the_learned_potentials": {"cell_angstrom": [10.5, 10.5, 28.0], "elements": "O Si O Si O O O O O O Si O Si O O O O Si O Si O O O Si O O Si O O O O Si Si Si O O Si O Si O O O O O O O Si Si Si O Si O Si Si O Si O O O O Si O Si Si O O O O O O Si O O Hf O O Hf Hf Hf Hf O Hf O O Hf O Hf Hf Hf Hf O Hf O O O Hf O O Hf Hf O O O O O O O O O O O Hf Hf O O O O O Hf O Hf Hf O Hf Hf O O O Hf O O O O O O O Hf O O O O O O O O Li O Ga O O Ga O Li O Li Li Li Li", "tags": "01110011101001001010010001100110000011100011000111010000011110111111101121121222211212222111122112211222212212121121222121121112222112111112121111111111111111", "positions_angstrom": [[3.092, 1.121, 7.827], [0.916, 9.404, 10.785], [5.356, 6.163, 9.832], [5.903, 0.775, 11.365], [2.183, 6.984, 6.036], [3.866, 6.94, 8.077], [1.759, 2.211, 9.864], [0.119, 5.519, 10.738], [2.464, 1.226, 12.182], [9.058, 6.115, 8.745], [3.27, 10.352, 12.269], [5.565, 9.463, 7.669], [1.804, 0.98, 8.793], [10.369, 7.243, 14.395], [3.583, 2.873, 6.013], [0.832, 9.074, 6.675], [8.793, 2.023, 10.68], [8.568, 6.41, 7.235], [1.82, 10.076, 9.616], [7.041, 9.083, 8.23], [3.903, 4.361, 8.31], [10.386, 0.005, 11.394], [1.005, 6.893, 8.348], [4.42, 4.039, 6.796], [9.868, 6.897, 6.345], [6.804, 10.486, 12.44], [7.638, 0.296, 13.825], [9.535, 0.22, 5.666], [8.294, 2.97, 8.296], [0.273, 2.566, 12.072], [4.506, 10.422, 11.18], [8.001, 0.454, 6.199], [0.483, 0.132, 6.401], [3.167, 1.306, 6.222], [6.786, 10.088, 5.461], [8.024, 4.979, 6.612], [3.35, 5.153, 11.9], [7.472, 4.204, 12.521], [7.761, 5.09, 13.857], [7.524, 7.674, 7.477], [7.779, 2.079, 6.021], [0.487, 0.898, 7.848], [6.93, 8.683, 9.751], [9.383, 4.796, 14.151], [7.997, 10.326, 7.728], [5.934, 3.531, 7.003], [3.774, 6.914, 6.432], [7.604, 2.418, 9.676], [1.786, 2.484, 11.466], [2.126, 9.154, 11.952], [7.532, 3.424, 6.944], [4.918, 4.716, 12.079], [3.947, 5.738, 9.183], [5.308, 9.598, 6.072], [4.627, 8.132, 5.72], [0.841, 7.464, 6.824], [4.285, 0.281, 5.654], [6.546, 1.158, 9.901], [8.894, 1.2, 13.257], [0.084, 8.101, 10.375], [9.668, 1.374, 11.865], [4.343, 5.45, 5.968], [10.469, 6.582, 9.608], [6.142, 3.771, 11.678], [6.719, 3.7, 10.174], [1.483, 5.094, 15.035], [2.502, 3.787, 12.02], [2.925, 5.746, 10.447], [6.809, 1.148, 14.936], [1.712, 0.873, 5.59], [10.478, 5.72, 14.963], [5.656, 2.254, 12.101], [3.661, 2.989, 20.532], [6.506, 8.286, 17.211], [5.271, 2.948, 16.67], [8.861, 8.236, 22.486], [3.309, 6.283, 15.186], [10.158, 2.984, 22.115], [2.247, 8.237, 21.014], [4.91, 2.985, 22.116], [6.382, 9.985, 20.724], [6.61, 1.253, 17.062], [0.024, 10.217, 16.858], [8.91, 6.484, 20.529], [9.241, 9.955, 18.393], [8.861, 1.238, 22.486], [10.158, 6.484, 22.114], [10.159, 9.984, 22.115], [7.495, 1.235, 21.011], [3.942, 2.932, 18.377], [4.998, 4.751, 18.458], [6.442, 4.588, 16.994], [6.72, 4.541, 14.959], [8.91, 9.984, 20.529], [3.612, 8.238, 22.49], [1.228, 4.567, 17.323], [10.221, 8.147, 18.436], [3.612, 4.742, 22.491], [2.246, 4.738, 21.015], [3.818, 6.496, 18.459], [7.756, 2.963, 16.96], [0.802, 4.735, 22.537], [3.612, 1.238, 22.489], [8.862, 4.737, 22.487], [1.133, 6.487, 20.726], [10.128, 5.768, 16.558], [8.912, 2.985, 20.528], [6.055, 8.234, 22.535], [7.701, 8.09, 18.864], [6.383, 2.984, 20.726], [7.77, 1.281, 18.838], [4.909, 9.984, 22.116], [1.166, 1.26, 17.348], [2.427, 6.297, 17.01], [6.054, 1.235, 22.537], [7.917, 7.042, 16.437], [1.133, 2.985, 20.727], [1.133, 9.987, 20.727], [7.496, 4.735, 21.011], [7.644, 9.951, 17.092], [2.245, 1.236, 21.015], [9.15, 6.504, 18.337], [2.532, 4.684, 18.928], [7.495, 8.236, 21.012], [3.836, 9.928, 18.423], [0.027, 2.911, 16.905], [5.054, 8.162, 18.593], [3.661, 9.986, 20.531], [4.909, 6.484, 22.115], [6.382, 6.485, 20.724], [3.662, 6.488, 20.531], [7.7, 4.898, 18.642], [5.132, 9.705, 16.509], [0.804, 8.235, 22.539], [5.061, 1.131, 18.429], [2.541, 1.186, 18.908], [9.142, 2.976, 18.446], [10.295, 4.745, 18.777], [2.572, 8.296, 18.847], [0.804, 1.234, 22.539], [5.021, 6.446, 16.442], [6.054, 4.734, 22.537], [10.3, 1.26, 18.845], [2.67, 10.361, 16.741], [3.934, 10.284, 13.714], [1.213, 8.562, 17.374], [8.173, 9.431, 14.443], [3.668, 9.682, 15.359], [2.532, 2.964, 16.966], [2.828, 8.095, 14.972], [8.575, 7.738, 14.688], [3.098, 6.154, 13.135], [1.663, 7.758, 13.302], [7.605, 6.658, 13.599], [5.911, 2.762, 14.595], [9.974, 4.4, 11.946], [5.159, 8.111, 9.878], [7.112, 6.717, 9.753]]}, "structure_after_r2SCAN": {"cell_angstrom": [10.5, 10.5, 28.0], "elements": "O Si O Si O O O O O O Si O Si O O O O Si O Si O O O Si O O Si O O O O Si Si Si O O Si O Si O O O O O O O Si Si Si O Si O Si Si O Si O O O O Si O Si Si O O O O O O Si O O Hf O O Hf Hf Hf Hf O Hf O O Hf O Hf Hf Hf Hf O Hf O O O Hf O O Hf Hf O O O O O O O O O O O Hf Hf O O O O O Hf O Hf Hf O Hf Hf O O O Hf O O O O O O O Hf O O O O O O O O Li O Ga O O Ga O Li O Li Li Li Li", "tags": "01110011101001001010010001100110000011100011000111010000011110111111101121121222211212222111122112211222212212121121222121121112222112111112121111111111111111", "positions_angstrom": [[3.092, 1.121, 7.827], [0.864, 9.364, 10.708], [5.319, 6.192, 9.877], [5.836, 0.632, 11.201], [2.183, 6.984, 6.036], [3.866, 6.94, 8.077], [1.734, 2.18, 9.878], [0.111, 5.488, 10.724], [2.443, 1.128, 12.173], [9.058, 6.115, 8.745], [3.229, 10.228, 12.152], [5.565, 9.463, 7.669], [1.804, 0.98, 8.793], [10.251, 7.024, 14.243], [3.583, 2.873, 6.013], [0.832, 9.074, 6.675], [8.69, 1.985, 10.674], [8.568, 6.41, 7.235], [1.803, 10.048, 9.574], [7.041, 9.083, 8.23], [3.903, 4.361, 8.31], [10.321, -0.042, 11.289], [1.005, 6.893, 8.348], [4.42, 4.039, 6.796], [9.868, 6.897, 6.345], [6.744, 10.341, 12.262], [7.538, 0.086, 13.673], [9.535, 0.22, 5.666], [8.294, 2.97, 8.296], [0.2, 2.449, 12.072], [4.423, 10.299, 11.016], [8.001, 0.454, 6.199], [0.483, 0.132, 6.401], [3.167, 1.306, 6.222], [6.786, 10.088, 5.461], [8.024, 4.979, 6.612], [3.252, 5.055, 11.816], [7.353, 3.993, 12.386], [7.635, 4.87, 13.718], [7.524, 7.674, 7.477], [7.779, 2.079, 6.021], [0.487, 0.898, 7.848], [6.886, 8.702, 9.751], [9.258, 4.587, 13.99], [7.997, 10.326, 7.728], [5.934, 3.531, 7.003], [3.774, 6.914, 6.432], [7.539, 2.353, 9.613], [1.72, 2.382, 11.488], [2.05, 9.068, 11.87], [7.532, 3.424, 6.944], [4.799, 4.56, 11.989], [3.947, 5.738, 9.183], [5.308, 9.598, 6.072], [4.627, 8.132, 5.72], [0.841, 7.464, 6.824], [4.285, 0.281, 5.654], [6.502, 1.067, 9.763], [8.808, 1.027, 13.201], [0.012, 8.072, 10.324], [9.578, 1.284, 11.821], [4.343, 5.45, 5.968], [10.46, 6.552, 9.592], [6.006, 3.611, 11.561], [6.567, 3.59, 10.052], [1.37, 4.875, 14.839], [2.384, 3.718, 12.015], [2.856, 5.665, 10.373], [6.667, 0.883, 14.786], [1.712, 0.873, 5.59], [10.368, 5.499, 14.795], [5.528, 2.088, 11.958], [3.53, 2.683, 20.347], [6.384, 7.992, 17.039], [5.133, 2.653, 16.489], [8.731, 7.93, 22.302], [3.193, 6.079, 15.052], [10.028, 2.679, 21.93], [2.116, 7.931, 20.829], [4.78, 2.679, 21.932], [6.251, 9.679, 20.54], [6.472, 0.945, 16.901], [-0.087, 9.894, 16.682], [8.78, 6.178, 20.344], [9.123, 9.655, 18.21], [8.73, 0.932, 22.302], [10.027, 6.178, 21.93], [10.029, 9.678, 21.931], [7.364, 0.929, 20.826], [3.8, 2.632, 18.191], [4.861, 4.455, 18.281], [6.312, 4.282, 16.839], [6.606, 4.288, 14.814], [8.78, 9.678, 20.345], [3.482, 7.932, 22.305], [1.101, 4.271, 17.14], [10.096, 7.84, 18.27], [3.481, 4.436, 22.306], [2.115, 4.432, 20.83], [3.703, 6.211, 18.288], [7.616, 2.663, 16.795], [0.672, 4.429, 22.352], [3.481, 0.932, 22.304], [8.731, 4.431, 22.303], [1.002, 6.181, 20.541], [10.019, 5.504, 16.387], [8.781, 2.679, 20.344], [5.924, 7.928, 22.35], [7.569, 7.785, 18.683], [6.253, 2.679, 20.541], [7.644, 0.975, 18.662], [4.779, 9.678, 21.931], [1.027, 0.965, 17.156], [2.299, 6.006, 16.854], [5.923, 0.929, 22.353], [7.803, 6.773, 16.25], [1.002, 2.679, 20.543], [1.002, 9.681, 20.542], [7.366, 4.429, 20.826], [7.533, 9.658, 16.912], [2.114, 0.93, 20.83], [9.026, 6.211, 18.155], [2.396, 4.376, 18.743], [7.364, 7.93, 20.827], [3.704, 9.635, 18.248], [-0.111, 2.621, 16.722], [4.928, 7.879, 18.428], [3.53, 9.68, 20.346], [4.778, 6.178, 21.93], [6.251, 6.179, 20.54], [3.531, 6.182, 20.346], [7.573, 4.598, 18.471], [5.029, 9.439, 16.357], [0.673, 7.93, 22.354], [4.926, 0.84, 18.266], [2.397, 0.894, 18.728], [9.016, 2.68, 18.261], [10.17, 4.444, 18.592], [2.439, 8.009, 18.65], [0.673, 0.928, 22.354], [4.904, 6.193, 16.286], [5.923, 4.428, 22.352], [10.171, 0.959, 18.656], [2.575, 10.139, 16.559], [3.942, 10.05, 13.561], [1.075, 8.238, 17.16], [8.057, 9.195, 14.239], [3.582, 9.466, 15.192], [2.402, 2.674, 16.774], [2.693, 7.89, 14.897], [8.453, 7.504, 14.51], [3.0, 6.083, 13.016], [1.574, 7.598, 13.176], [7.455, 6.433, 13.436], [5.776, 2.499, 14.457], [9.899, 4.297, 11.83], [5.079, 8.134, 9.705], [7.083, 6.773, 9.885]]}, "run_times": ["melt and quench of 2 cells with the learned potential PET-MAD, 64 runs (158 atoms): 2,067 to 6,569 s each on 4 vCPUs (AMD EPYC, Intel Xeon).", "r²SCAN relaxation, 126 runs (158 atoms): 96 to 869 s each on 16 vCPUs (AMD EPYC, Intel Xeon).", "HSE06 single point, 4 runs (158 atoms): 362 to 880 s each on 16 vCPUs (AMD EPYC, Intel Xeon)."]}